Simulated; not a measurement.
{"defect": "P in place of Si", "passivant": "H", "place": "2.1 Å into the Si from interface 1, the upper (001) face of Si under SiO₂", "stack": "HfO₂/SiO₂ on Si(001)", "series": ["H beside P on the Si site of Si in a stack of HfO₂/SiO₂ on Si(001), by its depth at interface 1, the upper (001) face of Si under SiO₂"], "model": "The clean cell has 289 atoms and is 10.9 × 10.9 Å in the plane. It repeats 16 Å of Si, 6 Å of amorphous SiO₂, 10 Å of amorphous HfO₂ and 6 Å of amorphous SiO₂, with no vacuum. The cell is a periodic stack of 16 Å of Si(001), at its own r²SCAN lattice in the plane, and 10 Å of amorphous HfO₂, of about 9.5 g/cm³, with 6 Å of amorphous SiO₂ between them on each side. The channel's two faces have 24 Si–O and 4 Si–H bonds, and 2 Si–Si between their own atoms. The film has just enough oxygen to close every shell. The learned potentials NEP89 and PET-MAD melted the film and cooled it over about 160 ps, with restraints that kept the faces' chosen bonds, the layers and a small dipole, and kept it from crystallising. It was chosen from several such quenches for a clean gap and a weak field in the channel, in r²SCAN. r²SCAN made and undid 24 defects in it, to let it settle, and relaxed its atoms and its period. A real interface has many local structures, and this is only one model.", "method": "Plane-wave PAW DFT in our DFT code, with waves that fade out about a cutoff of 510 eV and end at 561, the one k-point (¼, ¼, ¼) and 0.01 eV of Gaussian smearing. The meta-GGA r²SCAN and the screened hybrid HSE06 each relaxed all the atoms, at a fixed lattice. The learned potential PET-MAD, which knows no charge, relaxed 50 starts of the bare defect and 86 with the passivant, and proposed their forms. Rough neutral single points, and then the relaxed states' orbitals, suggested which charges could be stable with the Fermi level between about -1.6 and 2.7 eV on HSE06's scale below. No charge past ±4 was tried, nor past ±2 in a cell that differs from the clean one only by an O atom or an added H. r²SCAN relaxed the likeliest forms, and any that were built by rule, with the charge +1, 0 or −1 when bare and +2, +1 or 0 with the passivant. In each charge that the bare defect or the passivated one held, it also relaxed any new form among the lowest two that another learned potential found from those forms and 32 or more distortions. For the bare and the passivated defect that search had two rounds, whose starts and forms are counted together, repeats included. The second had more and other distortions, and handed up to twice as many forms to r²SCAN. HSE06 relaxed the lowest of them, and further starts. Each charge's lowest state was then solved again with a free spin and a search for lower electronic states. A charge counts only if it stays at the defect, and its periodic images are removed by this study's own solution of Komsa and Pasquarello's model for layered dielectrics. The single points are only of the charges that HSE06 holds. So small a cell can't show a shallow level. A layer's band edges are calculated apart, in the same functional on a k-mesh, and lined up by the potential at its inner atoms. They are the bulk material's, and lack a thin layer's confinement, though a monolayer's are those of the lone sheet. A crystal's have r²SCAN's shift from spin–orbit coupling, which nothing else has, and a glass's lie in the tails of its bands. No energy has vibrations or temperature.", "known_errors": "Against 10 measured activation energies of H₂'s reaction with dangling bonds and of the H's loss, with zero-point terms, HSE06 was 0.35 eV off on average (16% of their size). That missed our marks, but beat predicting no change between like cases. The others' mean misses were: HISS 0.36 eV (17%), r²SCAN 0.39 eV (18%). At the Si and Ge of a channel, its barriers counted from H₂ in the gas were on average 0.33 eV too low (21%), and its energies to free an H atom 0.48 eV too high (18%). Some of the measured barriers count from H₂ dissolved in the oxide, which could move that first error by 0.1 eV (6%) either way. Those are all in Si, SiGe, SiC or SiO₂, and no other material's, passivant's or step's energy was checked. r²SCAN's anharmonic X–H stretches were on average 2.6% from 12 measured ones, some of them on free surfaces. That failed our check, as it did no better between like cases than predicting no change. Against 10 measured levels of dangling bonds at Si and SiC under SiO₂, HSE06 was 0.58 eV off on average (28% of the gap). That failed our check, as it did no better between like cases than predicting no change. On Si its +1/0 levels were on average 0.31 eV too low (28%), and its 0/−1 levels 0.13 eV too high (12%). On SiC those of a C adatom over a second-layer C, which may not be the measured centre, were 2.01 eV too high (62%). Against 46 measured levels of main-group defects in bulk crystals, placed in the middle of such stacks' channels, HSE06 gave a value for 43, and was 0.13 eV off on average (7% of the gap). That missed our marks, but beat predicting no change between like cases. Against 24 measured levels of transition metals placed likewise, HSE06 was 0.18 eV off on average (13% of the gap). That passed our check. Against 9 measured levels in insulators, which are less surely assigned, HSE06 gave a value for 7, and was 0.54 eV off on average (8% of the insulator's calculated gap), mostly too low. That missed our marks, but beat predicting no change between like cases. Against 36 measured valence offsets at insulators, HSE06 was 0.73 eV off on average (36% of their size), mostly too low. That missed our marks, but beat predicting no change between like cases. HSE06's isotropic hyperfine couplings were a median of 22% from 9 measured ones. That missed our marks, but beat predicting no change between like cases. This stack's HSE06 barrier for holes from Si into amorphous SiO₂, as a mean over its interfaces, is 0.61 eV (14%) under the median of 4 laboratories' measurements. This stack's HSE06 barrier for holes from amorphous HfO₂ into amorphous SiO₂, as a mean over its interfaces, is 0.54 eV (53%) under the median of 2 laboratories' measurements. This stack's HSE06 barrier for electrons from the valence edge of Si into amorphous SiO₂, as a mean over its interfaces, is 0.63 eV (15%) under the median of 2 laboratories' measurements. A 4×4 k-mesh moved r²SCAN's formation energies of seven defects by up to 0.03 eV (about 1%) in a stack on Si that is 12 Å wide, and a Si vacancy's by 0.18 eV (about 5%) in one of 11 Å. The search for forms had one round unless the method says two, and it can miss a lower one, above all in a glass. After one round, a harder search put some charge over 0.1 eV lower in r²SCAN in 18 of 70 random defects, by 0.55 eV on average (19% of those formation energies) and up to 1.3. After two, a third round did so in 8 of 50 others, by 0.47 eV on average (23% of those formation energies) and up to 1.0. A state with fewer than two unpaired electrons had our DFT code's light search for lower electronic states, and its standard one lowered none of 180 such states. In 139 defects, VASP's r²SCAN levels on the same structures differed by 0.02 eV on average (0.8% of the first layer's HSE06 gap). In 73 cases drawn at random, a wider search from another seed found a passivated form over 0.1 eV lower in r²SCAN for 21, by up to 3.44 eV (74% of its binding energy). In 69 cases, VASP's r²SCAN binding energy on the same structures differed by 0.03 eV on average (0.5%).", "notes": ["The lone interstitial: In HSE06's charge +1 it brings the new bonds Si47–H290 and Si52–H290. In HSE06's charge −1 it brings the new bond Si52–H290.", "At a level outside the gap of Si, one of the two charges would in time give its carrier to those bands. It stays at the defect here, since this thin cell's gap is wider or its own atoms hold it.", "Bare: In HSE06 these atoms have left their sites in the clean stack, by up to 2.0 Å: in charge +1, 0 and −1, P290 and Si84. The energies and levels of such a charge include that rearrangement.", "With the passivant: In HSE06 these atoms have left their sites in the clean stack, by up to 2.1 Å: in charge +2, +1 and 0, P290 and Si84. The energies and levels of such a charge include that rearrangement."], "conventions": "Edges, levels and orbitals count from each functional's own valence edge of Si, where that layer comes nearest to the bare defect, though a lone interstitial inside that layer counts from the edge at its own place. A built-in field makes that edge vary with depth, which moves any energy that changes the charge. A binding energy is what it takes to remove the passivant, and a reaction energy is negative where passivation gives energy off. An energy at an edge or at mid-gap has the Fermi level there in Si, and each defect in its lowest held charge. Atoms keep their numbers in the clean stack, added ones follow those, and z runs across the layers. Each near atom is at its periodic image nearest the defect, so a bond may cross the cell's edge. An IAO charge is an atom's charge in our DFT code's intrinsic atomic orbitals.", "band_edges_eV": {"HSE06": {"Si": {"valence": 0.0, "conduction": 1.13}, "amorphous SiO₂": {"valence": -3.96, "conduction": 3.51}, "amorphous HfO₂": {"valence": -3.2, "conduction": 2.35}}, "HISS": {"Si": {"valence": 0.0, "conduction": 1.41}, "amorphous SiO₂": {"valence": -4.45, "conduction": 4.09}, "amorphous HfO₂": {"valence": -3.63, "conduction": 2.73}}, "TASK": {"Si": {"valence": 0.0, "conduction": 1.0}, "amorphous SiO₂": {"valence": -3.74, "conduction": 4.76}, "amorphous HfO₂": {"valence": -2.93, "conduction": 2.39}}, "r²SCAN": {"Si": {"valence": 0.0, "conduction": 0.76}, "amorphous SiO₂": {"valence": -3.36, "conduction": 3.0}, "amorphous HfO₂": {"valence": -2.68, "conduction": 1.76}}, "G₀W₀ from HSE06, in the bulk crystal, on HSE06's scale, with no like correction to the defect's levels": {"known_error": "G₀W₀'s edges aren't shown to be better than the hybrids'. It has no vertex terms or vibrations, its gap of Si is 1.41 eV, or 26% over the 1.12 measured at room temperature, and a start from r²SCAN made seven crystals' gaps 6 to 15% narrower.", "Si": {"valence": -0.55, "conduction": 0.86}}}, "binding_energy_eV": {"against a free H atom": {"with both in charge +1": {"HSE06": 0.87, "HISS": 0.86, "r²SCAN": 0.88}, "with both in charge 0": {"HSE06": 3.02, "HISS": 3.11, "r²SCAN": 3.07}, "at the valence edge": {"HSE06": 2.37, "HISS": 2.35, "r²SCAN": 2.64}, "at mid-gap": {"HSE06": 2.93, "HISS": 3.06, "r²SCAN": 3.02}, "at the conduction edge": {"HSE06": 3.02, "HISS": 3.11, "r²SCAN": 3.07}}, "against interstitial H, as found at one place 6.5 Å into the Si": {"at the valence edge, where HSE06 gives that the charge +1": {"HSE06": 0.94, "r²SCAN": 1.33}, "at mid-gap, where HSE06 gives that the charge +1": {"HSE06": 2.07, "r²SCAN": 2.08}, "at the conduction edge, where HSE06 gives that the charge −1": {"HSE06": 2.04, "r²SCAN": 2.12}}}, "reaction_energy_at_mid-gap_eV": {"exchanging atoms with H₂ molecules": {"HSE06": -0.67, "HISS": -0.8, "r²SCAN": -0.68}}, "effect on the gap of Si": {"bare, it has a deep level in the gap; with the passivant, it is neutral across the gap": ["HSE06", "HISS", "TASK", "r²SCAN"]}, "lowest_held_charges_as_the_Fermi_level_rises_through_that_gap": {"bare": {"HSE06": ["+1", "0"], "HISS": ["+1", "0"], "TASK": ["+1", "0"], "r²SCAN": ["+1", "0"]}, "passivated": {"HSE06": ["0"], "TASK": ["0"], "r²SCAN": ["0"]}}, "charge_transition_levels_eV": {"bare": {"+1/0": {"HSE06": 0.65, "HISS": 0.76, "TASK": 0.43, "r²SCAN": 0.43}, "0/−1": {"HSE06": 1.19, "HISS": 1.52, "TASK": 1.06, "r²SCAN": 0.94}}, "passivated": {"+2/+1, which are never the lowest together in HSE06": {"r²SCAN": 1.03}, "+2/0": {"HSE06": -0.14, "HISS": -0.01, "TASK": -0.44, "r²SCAN": -0.36}, "+1/0, which are never the lowest together in HSE06": {"HSE06": -1.5, "HISS": -1.49, "TASK": -2.16, "r²SCAN": -1.76}}}, "agreement_of_the_functionals": {"spread_of_the_binding_energy_at_mid-gap": "0.13 eV, or 4% of HSE06's binding energy", "all_give_the_reaction_with_the_elements_one_sign": true}, "bare_at_mid-gap_in_HSE06": [{"charge": "+1", "net_spin_moment_mu_B": 0, "atoms": [{"atom": "P290", "bonds_angstrom": {"Si84": 2.266, "Si76": 2.367, "Si79": 2.375, "Si85": 2.595}, "bond_angles_degrees": [96.0, 106.5, 107.4, 108.8, 112.1, 124.3], "iao_charge": -0.12}, {"atom": "Si76", "bonds_angstrom": {"Si66": 2.337, "Si81": 2.349, "P290": 2.367, "Si67": 2.384}, "bond_angles_degrees": [92.5, 101.1, 110.6, 111.0, 117.6, 123.8], "iao_charge": 0.09, "iao_charge_in_the_clean_stack": 0.01}, {"atom": "Si84", "bonds_angstrom": {"O106": 1.604, "O99": 1.644, "P290": 2.266, "Si92": 2.459}, "bond_angles_degrees": [97.7, 104.6, 105.7, 113.9, 114.0, 120.1], "iao_charge": 1.13, "iao_charge_in_the_clean_stack": -0.12}, {"atom": "Si79", "bonds_angstrom": {"Si71": 2.337, "P290": 2.375, "Si68": 2.415, "Si87": 2.422}, "bond_angles_degrees": [94.0, 105.2, 105.9, 112.4, 117.9, 121.8], "iao_charge": 0.06, "iao_charge_in_the_clean_stack": -0.01}, {"atom": "Hf136", "bonds_angstrom": {"O226": 1.989, "O124": 1.99, "O167": 2.018, "O288": 2.08, "O238": 2.085}, "iao_charge": 1.56, "iao_charge_in_the_clean_stack": 1.57}, {"atom": "O165", "bonds_angstrom": {"Hf148": 2.036, "Hf168": 2.173, "Hf274": 2.335}, "bond_angles_degrees": [104.6, 109.2, 114.4], "iao_charge": -0.81, "iao_charge_in_the_clean_stack": -0.81}], "new_bonds_angstrom": {"Si76–P290": 2.37, "Si79–P290": 2.37, "Si84–O99": 1.64, "Si84–O106": 1.6, "Si84–P290": 2.27, "Si85–P290": 2.6, "O165–Hf274": 2.34}, "broken_bonds_angstrom": {"Si76–Si84": 4.1, "Si79–Si84": 3.45, "Hf136–O165": 2.94}, "largest_move_of_a_host_atom_angstrom": {"within 5 Å": 1.91, "beyond": 0.55}, "included_correction_for_periodic_images_eV": -0.06}], "passivated_in_HSE06": [{"charge": "+2", "net_spin_moment_mu_B": 0, "atoms": [{"atom": "P290", "bonds_angstrom": {"Si84": 2.293, "Si76": 2.342, "Si79": 2.351, "Si85": 2.355}, "bond_angles_degrees": [98.6, 100.8, 106.5, 107.9, 111.9, 128.9], "iao_charge": -0.11}, {"atom": "H291", "bonds_angstrom": {"Si85": 1.491}, "iao_charge": -0.07}, {"atom": "Si76", "bonds_angstrom": {"Si81": 2.333, "Si66": 2.334, "P290": 2.342, "Si67": 2.355}, "bond_angles_degrees": [94.2, 103.9, 109.5, 113.3, 115.4, 120.4], "iao_charge": 0.1, "iao_charge_in_the_clean_stack": 0.01}, {"atom": "Si84", "bonds_angstrom": {"O106": 1.6, "O99": 1.638, "P290": 2.293, "Si92": 2.436}, "bond_angles_degrees": [99.0, 100.7, 104.6, 114.8, 116.7, 119.9], "iao_charge": 1.14, "iao_charge_in_the_clean_stack": -0.12}, {"atom": "Si79", "bonds_angstrom": {"Si71": 2.337, "P290": 2.351, "Si68": 2.39, "Si87": 2.42}, "bond_angles_degrees": [94.1, 107.6, 108.2, 111.3, 117.4, 118.0], "iao_charge": 0.07, "iao_charge_in_the_clean_stack": -0.01}, {"atom": "Si85", "bonds_angstrom": {"H291": 1.491, "Si77": 2.343, "Si80": 2.347, "P290": 2.355}, "bond_angles_degrees": [101.6, 105.8, 106.1, 113.5, 114.1, 114.2], "iao_charge": 0.17, "iao_charge_in_the_clean_stack": -0.18}, {"atom": "Si94", "bonds_angstrom": {"O105": 1.579, "O97": 1.582, "Si86": 2.309}, "bond_angles_degrees": [116.7, 118.7, 123.9], "iao_charge": 1.34, "iao_charge_in_the_clean_stack": 1.07}, {"atom": "Hf136", "bonds_angstrom": {"O226": 1.987, "O124": 1.99, "O167": 2.018, "O288": 2.078, "O238": 2.091}, "iao_charge": 1.57, "iao_charge_in_the_clean_stack": 1.57}], "new_bonds_angstrom": {"Si76–P290": 2.34, "Si79–P290": 2.35, "Si84–O99": 1.64, "Si84–O106": 1.6, "Si84–P290": 2.29, "Si85–P290": 2.35, "Si85–H291": 1.49, "O165–Hf274": 2.31}, "broken_bonds_angstrom": {"Si76–Si84": 4.18, "Si79–Si84": 3.52, "Si85–Si94": 3.72, "Hf136–O165": 2.95}, "largest_move_of_a_host_atom_angstrom": {"within 5 Å": 1.92, "beyond": 0.57}, "included_correction_for_periodic_images_eV": -0.2}, {"charge": "+1", "net_spin_moment_mu_B": 1, "atoms": [{"atom": "P290", "bonds_angstrom": {"Si84": 2.224, "Si76": 2.294, "Si79": 2.322}, "bond_angles_degrees": [97.4, 112.2, 124.6], "iao_charge": -0.25}, {"atom": "H291", "bonds_angstrom": {"O99": 0.998}, "iao_charge": 0.37}, {"atom": "Si85", "bonds_angstrom": {"Si80": 2.33, "Si77": 2.348, "Si94": 2.38}, "bond_angles_degrees": [102.8, 109.7, 113.3], "iao_charge": -0.2, "iao_charge_in_the_clean_stack": -0.18}, {"atom": "Si76", "bonds_angstrom": {"P290": 2.294, "Si81": 2.337, "Si66": 2.342, "Si67": 2.346}, "bond_angles_degrees": [90.1, 104.6, 108.7, 113.8, 116.9, 121.8], "iao_charge": 0.1, "iao_charge_in_the_clean_stack": 0.01}, {"atom": "Si84", "bonds_angstrom": {"O106": 1.603, "O99": 1.854, "P290": 2.224, "Si92": 2.431}, "bond_angles_degrees": [91.5, 94.1, 106.5, 118.4, 119.2, 125.0], "iao_charge": 1.01, "iao_charge_in_the_clean_stack": -0.12}, {"atom": "Si79", "bonds_angstrom": {"P290": 2.322, "Si71": 2.341, "Si68": 2.388, "Si87": 2.418}, "bond_angles_degrees": [93.1, 106.6, 107.8, 113.5, 115.4, 120.2], "iao_charge": 0.07, "iao_charge_in_the_clean_stack": -0.01}], "new_bonds_angstrom": {"Si76–P290": 2.29, "Si79–P290": 2.32, "Si84–O99": 1.85, "Si84–O106": 1.6, "Si84–P290": 2.22, "O99–H291": 1.0}, "broken_bonds_angstrom": {"Si76–Si84": 4.0, "Si79–Si84": 3.42}, "largest_move_of_a_host_atom_angstrom": {"within 5 Å": 1.76, "beyond": 0.46}, "hirshfeld_spins": {"Si85": 0.34, "P290": 0.11, "Si94": 0.09, "Si86": 0.05}, "hyperfine_couplings_MHz": [{"atom": "P290", "isotope": "P-31", "isotropic": 452.3, "principal_values": [412.8, 416.9, 527.3]}, {"atom": "Si85", "isotope": "Si-29", "isotropic": -227.6, "principal_values": [-313.3, -187.8, -181.6]}, {"atom": "Si94", "isotope": "Si-29", "isotropic": -33.7, "principal_values": [-54.3, -25.2, -21.6]}, {"atom": "Si86", "isotope": "Si-29", "isotropic": -40.2, "principal_values": [-54.0, -34.5, -32.2]}], "localised_orbitals": [{"eV": 0.69, "spin": "down", "filling": 0.0, "share_on_the_near_atoms": 0.63, "largest_shares": {"Si85": 0.22, "H291": 0.08, "P290": 0.08, "Si94": 0.07}}], "included_correction_for_periodic_images_eV": -0.03}, {"charge": "0", "net_spin_moment_mu_B": 0, "atoms": [{"atom": "P290", "bonds_angstrom": {"Si84": 2.247, "Si76": 2.273, "Si79": 2.279}, "bond_angles_degrees": [98.9, 114.0, 127.0], "iao_charge": -0.35}, {"atom": "H291", "bonds_angstrom": {"Si85": 1.481}, "iao_charge": -0.08}, {"atom": "Si76", "bonds_angstrom": {"P290": 2.273, "Si67": 2.34, "Si81": 2.34, "Si66": 2.342}, "bond_angles_degrees": [91.2, 103.7, 106.7, 114.1, 118.4, 121.7], "iao_charge": 0.11, "iao_charge_in_the_clean_stack": 0.01}, {"atom": "Si84", "bonds_angstrom": {"O106": 1.62, "O99": 1.647, "P290": 2.247, "Si92": 2.41}, "bond_angles_degrees": [101.5, 101.8, 102.3, 115.9, 117.1, 118.0], "iao_charge": 1.11, "iao_charge_in_the_clean_stack": -0.12}, {"atom": "Si79", "bonds_angstrom": {"P290": 2.279, "Si71": 2.335, "Si68": 2.369, "Si87": 2.415}, "bond_angles_degrees": [92.4, 108.2, 108.8, 113.2, 114.5, 119.2], "iao_charge": 0.09, "iao_charge_in_the_clean_stack": -0.01}, {"atom": "Hf136", "bonds_angstrom": {"O124": 1.99, "O226": 1.99, "O167": 2.018, "O288": 2.08, "O238": 2.084}, "iao_charge": 1.56, "iao_charge_in_the_clean_stack": 1.57}, {"atom": "O165", "bonds_angstrom": {"Hf148": 2.036, "Hf168": 2.17, "Hf274": 2.347}, "bond_angles_degrees": [104.4, 109.0, 114.4], "iao_charge": -0.81, "iao_charge_in_the_clean_stack": -0.81}], "new_bonds_angstrom": {"Si76–P290": 2.27, "Si79–P290": 2.28, "Si84–O99": 1.65, "Si84–O106": 1.62, "Si84–P290": 2.25, "Si85–H291": 1.48, "O165–Hf274": 2.35}, "broken_bonds_angstrom": {"Si76–Si84": 4.05, "Si79–Si84": 3.44, "Hf136–O165": 2.94}, "largest_move_of_a_host_atom_angstrom": {"within 5 Å": 1.83, "beyond": 0.55}, "included_correction_for_periodic_images_eV": 0.0, "near_atoms_angstrom": {"P290": [-0.83, 0.82, -0.75], "H291": [0.83, -0.82, 0.75], "Si85": [1.51, -1.48, -0.39], "Si84": [-0.7, 1.5, 1.39], "O99": [0.92, 1.77, 1.56], "O106": [-0.98, 0.39, 2.54], "Si79": [0.07, 2.65, -1.76], "Si76": [-2.66, -0.01, -1.81], "Si80": [2.7, -0.02, -1.78], "Si77": [0.04, -2.76, -1.7], "Si66": [-1.33, -1.43, -3.11], "Si71": [1.4, 1.34, -3.16], "O220": [0.68, -1.57, 3.34], "Si160": [-0.53, -0.57, 3.77], "Si94": [3.14, -2.61, 0.88], "Si92": [-2.17, 3.4, 1.39], "Si87": [1.31, 4.06, -0.24], "Si81": [-4.13, -1.39, -0.6], "O105": [2.4, -3.19, 2.22], "O97": [4.24, -1.48, 1.37], "Si251": [2.0, -2.49, 3.63], "Si68": [-1.32, 4.03, -3.09], "Si67": [-4.1, 1.36, -3.05], "Hf274": [-1.19, -3.04, 11.69], "O238": [-2.05, 0.77, 12.2], "Hf168": [0.7, -0.47, 13.53], "O165": [-0.75, -2.07, 13.78], "O124": [-3.9, 1.62, 13.75], "Hf136": [-2.52, 0.24, 14.16], "O167": [-3.48, -1.53, 14.01], "O288": [-0.6, 0.95, 14.53], "Hf148": [-0.11, -3.61, 14.94], "O226": [-2.81, -0.26, 16.07]}}], "hydrogen's_vibrations_in_r²SCAN": {"charge": "0", "stretches_with_only_that_bond's_atoms_moving_per_cm": [{"bond": "Si85–H291", "length_angstrom": 1.482, "with_H": {"harmonic": 2226, "anharmonic_fundamental": 2162}, "with_D": {"harmonic": 1601, "anharmonic_fundamental": 1568}}], "harmonic_modes_of_its_H_with_all_other_atoms_held_per_cm": [543, 690, 2192], "their_zero_point_energy_eV": {"H": 0.212, "D": 0.15}}, "higher_forms_with_the_passivant": {"charge +2": {"r²SCAN": [{"eV_higher": 0.9, "net_spin_moment_mu_B": 0, "new_bonds_angstrom": {"Si76–P290": 2.37, "Si79–P290": 2.36, "Si84–O99": 1.84, "Si84–O106": 1.6, "Si84–P290": 2.23, "O99–H291": 0.97, "O165–Hf274": 2.3}, "broken_bonds_angstrom": {"Si76–Si84": 3.99, "Si79–Si84": 3.47, "Hf136–O165": 2.95}}, {"eV_higher": 0.94, "net_spin_moment_mu_B": 0, "new_bonds_angstrom": {"Si84–P290": 2.38, "Si85–P290": 2.35, "Si85–H291": 1.58, "Si87–O99": 1.66, "Si94–H291": 1.7, "Si96–P290": 2.53, "O106–P290": 1.6}, "broken_bonds_angstrom": {"Si85–Si94": 3.17, "Si87–Si96": 3.09}}, {"net_spin_moment_mu_B": 0, "new_bonds_angstrom": {"Si77–H291": 1.71, "Si84–P290": 2.4, "Si85–P290": 2.32, "Si85–H291": 1.59, "Si87–O99": 1.66, "Si96–P290": 2.5, "O106–P290": 1.59}, "broken_bonds_angstrom": {"Si77–Si85": 3.17, "Si87–Si96": 3.07}}, {"net_spin_moment_mu_B": 0, "new_bonds_angstrom": {"Si82–H291": 1.59, "Si84–P290": 2.32, "Si85–P290": 2.38, "Si90–H291": 1.61, "O99–P290": 1.57, "O106–P290": 1.57}, "broken_bonds_angstrom": {"Si82–Si90": 2.97}}, {"eV_higher": 1.35, "net_spin_moment_mu_B": 0, "new_bonds_angstrom": {"Si84–P290": 2.28, "O99–P290": 1.56, "O106–P290": 1.55, "P290–H291": 1.43}}, {"eV_higher": 1.61, "net_spin_moment_mu_B": 0, "new_bonds_angstrom": {"Si84–P290": 2.32, "Si85–P290": 2.36, "O99–P290": 1.57, "O101–H291": 0.98, "O106–P290": 1.62}}, {"eV_higher": 1.82, "net_spin_moment_mu_B": 0, "new_bonds_angstrom": {"Si85–P290": 2.31, "O99–P290": 1.54, "O106–P290": 1.55, "P290–H291": 1.44}}]}, "charge +1": {"HSE06": [{"eV_higher": 0.17, "net_spin_moment_mu_B": 1, "new_bonds_angstrom": {"Si84–P290": 2.33, "Si85–P290": 2.25, "Si85–H291": 1.74, "Si87–O99": 1.66, "Si94–H291": 1.58, "Si96–P290": 2.49, "O106–P290": 1.61}, "broken_bonds_angstrom": {"Si85–Si94": 3.22, "Si87–Si96": 3.06}}], "r²SCAN": [{"eV_higher": 0.11, "net_spin_moment_mu_B": 1, "new_bonds_angstrom": {"Si76–P290": 2.31, "Si79–P290": 2.32, "Si84–O99": 1.64, "Si84–O106": 1.79, "Si84–P290": 2.21, "O106–H291": 1.01}, "broken_bonds_angstrom": {"Si76–Si84": 4.01, "Si79–Si84": 3.36}}, {"eV_higher": 0.33, "net_spin_moment_mu_B": 1, "new_bonds_angstrom": {"Si84–P290": 2.28, "O99–P290": 1.56, "O106–P290": 1.56, "P290–H291": 1.43}}, {"eV_higher": 0.46, "net_spin_moment_mu_B": 1, "new_bonds_angstrom": {"Si84–P290": 2.34, "Si84–H291": 1.54, "Si85–P290": 2.36, "O99–P290": 1.57, "O106–P290": 1.57}}, {"eV_higher": 0.84, "net_spin_moment_mu_B": 1, "new_bonds_angstrom": {"Si84–H291": 1.82, "Si85–P290": 2.29, "O99–P290": 1.55, "O106–P290": 1.56, "P290–H291": 1.46}}]}, "charge 0": {"r²SCAN": [{"net_spin_moment_mu_B": 0, "new_bonds_angstrom": {"Si84–P290": 2.35, "Si85–H291": 1.48, "Si87–O99": 1.65, "Si96–P290": 2.37, "O106–P290": 1.63}, "broken_bonds_angstrom": {"Si87–Si96": 3.04}}, {"eV_higher": 1.77, "net_spin_moment_mu_B": 0, "new_bonds_angstrom": {"Si84–P290": 2.32, "Si85–H291": 1.48, "O99–P290": 1.64, "O106–P290": 1.6}}, {"eV_higher": 1.91, "net_spin_moment_mu_B": 0, "new_bonds_angstrom": {"Si84–P290": 2.35, "Si85–H291": 1.48, "Si88–O99": 1.64, "Si96–P290": 2.37, "O106–P290": 1.64}, "broken_bonds_angstrom": {"Si88–Si96": 3.24}}, {"eV_higher": 2.15, "net_spin_moment_mu_B": 0, "new_bonds_angstrom": {"Si84–P290": 2.28, "Si85–O99": 1.8, "Si85–P290": 2.3, "O106–P290": 1.61, "P290–H291": 1.4}, "broken_bonds_angstrom": {"Si77–Si85": 2.76}}, {"eV_higher": 2.19, "net_spin_moment_mu_B": 0, "new_bonds_angstrom": {"Si84–P290": 2.32, "Si85–P290": 2.36, "Si85–H291": 1.54, "O99–P290": 1.58, "O106–P290": 1.59}, "broken_bonds_angstrom": {"Si80–Si85": 2.69}}, {"eV_higher": 2.46, "net_spin_moment_mu_B": 0, "new_bonds_angstrom": {"Si84–P290": 2.31, "Si85–H291": 1.54, "O99–P290": 1.62, "O106–P290": 1.63}}, {"eV_higher": 2.53, "net_spin_moment_mu_B": 0, "new_bonds_angstrom": {"Si76–P290": 2.29, "Si79–P290": 2.31, "Si84–O99": 1.63, "Si84–O106": 1.81, "Si84–P290": 2.21, "O106–H291": 1.01}, "broken_bonds_angstrom": {"Si76–Si84": 3.99, "Si79–Si84": 3.34}}, {"eV_higher": 2.6, "net_spin_moment_mu_B": 0, "new_bonds_angstrom": {"Si84–P290": 2.32, "Si85–P290": 2.36, "Si90–H291": 1.7, "O99–P290": 1.59, "O106–P290": 1.59}}]}}, "run_times": ["r²SCAN relaxation in our DFT code, 32 runs (289 to 290 atoms): 127 to 645 s each on 16 vCPUs (AMD EPYC, Intel Xeon).", "search of the defect's forms with the learned potential PET-MAD, 6 runs (289 to 290 atoms): 270 to 848 s each on 16 vCPUs (AMD EPYC, Intel Xeon).", "r²SCAN single point with a search for lower states in our DFT code, 4 runs (289 to 290 atoms): 184 to 279 s each on 32 vCPUs (AMD EPYC).", "r²SCAN rough single points on the proposed forms in our DFT code, 14 runs (289 to 290 atoms): 38 to 302 s each on 16 vCPUs (AMD EPYC, AMD EPYC 9755, Intel Xeon, Intel Xeon 6975P-C).", "r²SCAN relaxation in our DFT code, 74 runs (289 to 290 atoms): 14 to 68 s each on one H100.", "relaxations with a learned potential, and not DFT, 19 runs (289 to 290 atoms): 6 to 16 s each on one shared H100.", "r²SCAN single point with a search for lower states in our DFT code, 13 runs (289 to 290 atoms): 20 to 40 s each on one H100.", "HSE06 relaxation in our DFT code, 4 runs (289 to 290 atoms): 290 to 1,132 s each on 32 vCPUs (AMD EPYC).", "HSE06 single point with a search for lower states in our DFT code, 7 runs (289 to 290 atoms): 67 to 76 s each on one H100.", "HSE06 relaxation in our DFT code, 8 runs (289 to 290 atoms): 25 to 67 s each on one H100.", "HISS single point with a search for lower states in our DFT code, 6 runs (289 to 290 atoms): 81 to 105 s each on one H100.", "HISS single point with a search for lower states in our DFT code (289 atoms): 100 s on one H200.", "TASK single point with a search for lower states in our DFT code, 6 runs (289 to 290 atoms): 20 to 39 s each on one H100.", "TASK single point with a search for lower states in our DFT code (289 atoms): 215 s on 32 vCPUs (AMD EPYC).", "r²SCAN displacements of hydrogen in our DFT code (290 atoms): 1,020 s on 16 vCPUs (Intel Xeon 6975P-C).", "HSE06 relaxation in our DFT code, 3 runs (290 atoms): 27 to 62 s each on one H200.", "HSE06 single point with a search for lower states in our DFT code, 3 runs (290 atoms): 68 to 81 s each on one H200."]}